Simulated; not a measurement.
{"formula": "LiNiBr4", "space_group": "P2_1/c", "property": "relaxed structure and formation energy", "method": {"name": "r²SCAN+U+rVV10 (U = 2.4 eV on Ni)", "program": "dft", "known_error": "On oxides and halides with a U in our tests, it missed measured formation enthalpies by 0.03 eV per atom and volumes by 2% on average. Its competing phases and elements may have used any of our builds. Put on one zero, their energies agreed within 0.13 meV per atom in nine of ten, but about one magnetic run in fifty ended in another state."}, "notes": ["A learned potential took the relaxation's first steps, and DFT finished it. No distortion of lower symmetry was looked for, except any that an order of spins or orbitals brings, so the crystal may be unstable against one.", "The hull is built from a list of measured and predicted phases of these elements, in the same method. Most of those were relaxed by a learned potential and then loosely by DFT, which in a few left the potential's cell as it was.", "The energies of the metals with a U, and of O₂, F₂ and Cl₂, each have a shift that is fitted to measured formation enthalpies.", "A label such as Br1 counts that element's sites, in the structure's order.", "The formation energy is relative to bcc Li, Ni's fitted energy and solid Br₂.", "Our list of phases has no other structure of this formula, so none was compared.", "r²SCAN+U+rVV10 can choose the wrong magnetic order, or give one to a crystal that really has none."], "caution": "Some of these results are doubtful; see the notes after them.", "values": {"formation_energy_eV_per_atom": -0.79, "energy_above_hull_meV_per_atom": 121, "band_gap_eV": 0.0, "states_at_fermi_level_per_eV_per_atom": 0.22, "unenhanced_sommerfeld_coefficient_mJ_per_K2_per_mol_of_atoms": 0.51, "density_g_per_cm3": 4.55, "volume_Å3_per_atom": 23.45, "magnetic_order": "antiferromagnetic", "kind_of_order_is_decided_in_this_method": false, "net_moment_μB_per_formula_unit": 0.0, "dimensions_of_bonding": 2, "is_polar": false, "nearest_neighbours_Å": {"Ni–Br": 2.42, "Li–Br": 2.61}, "neighbours": {"Li": "6 Br (2 at 2.61, 2 at 2.66 and 2 at 2.68 Å) [LiBr₆ octahedron, angles 81 to 99°]", "Ni": "6 Br (2 at 2.42, 2 at 2.44 and 2 at 2.66 Å) [NiBr₆ octahedron, uneven bonds, angles 87 to 93°]", "Br1": "1 Ni at 2.42 Å and 2 Li at 2.66 and 2.68 Å", "Br2": "2 Ni at 2.44 and 2.66 Å and 1 Li at 2.61 Å"}, "shortest_distances_of_other_pairs_Å": {"Li–Li": 3.72, "Ni–Ni": 3.72, "Li–Ni": 3.72}, "lowest_mixture_of_other_formulas": [{"formula": "NiBr2", "space_group": "R-3m", "share_of_atoms": 0.5, "formation_energy_eV_per_atom": -0.666, "structure_is_from": "the Materials Project"}, {"formula": "LiBr", "space_group": "Fm-3m", "share_of_atoms": 0.333, "formation_energy_eV_per_atom": -1.736, "structure_is_from": "the Materials Project"}, {"formula": "Br2", "share_of_atoms": 0.167}], "energy_above_that_mixture_meV_per_atom": 121}, "structure": {"cell": {"a": 6.439, "b": 3.716, "c": 12.129, "beta": 104.14}, "sites": [["Li", "2a", 0, 0, 0], ["Ni", "2d", 0.5, 0, 0.5], ["Br", "4e", 0.1416, 0.0048, 0.3783], ["Br", "4e", 0.3947, 0.0405, 0.1199]], "relaxed_in": "r²SCAN+U+rVV10 (U = 2.4 eV on Ni)", "before_relaxation": {"source": "a calculated one from the Alexandria database", "space_group": "P2_1/c", "cell": {"a": 6.507, "b": 3.761, "c": 12.97, "beta": 100.81}, "sites": [["Li", "2a", 0, 0, 0], ["Ni", "2d", 0.5, 0, 0.5], ["Br", "4e", 0.1608, 0.0009, 0.39], ["Br", "4e", 0.3895, 0.0475, 0.1107]]}}, "notes_on_the_results": {"notes": ["The states at the Fermi level are averaged over about 0.1 eV. Its bands overlap so little that this average may be what gives it most of them, so they and the Sommerfeld coefficient are only rough.", "Through its 6 Br, Li shares edges with 2 Li and 4 Ni. Through its 6 Br, Ni shares edges with 4 Li and 2 Ni.", "The strongest bonds, judged by their lengths, form layers, and the shortest contact between those is Br–Br at 3.63 Å.", "The magnetic order is undecided, since the lowest states are too close to rank with confidence.", "In its magnetic order, a distortion shifts atoms by up to 0.03 Å, which is averaged out in the structure that is given.", "Occupations of the d shells' natural orbitals, out of 1 for each spin, with U = 2.4 eV on Ni: Ni, majority 1.00 × 4, 0.87 and minority 1.00 × 2, 0.99, 0.35, 0.22.", "The electrons with a U may settle in several states, and this is the lowest that a search found in this cell.", "Any gap is under 0.05 eV, as the valence and conduction bands touch or nearly do.", "The crystal comes out as a metal with its U, which suits insulators: a U favours moments, and an order of charges or orbitals that would open a gap can be missed."]}, "run_times": {"relaxation_and_ground_state": ["The learned potential PET-OMat, first guess at the structure, which DFT may not use (12 atoms): 8 s on 4 vCPUs (AMD EPYC).", "r²SCAN+U+rVV10 single point, 3 runs (12 atoms): from 14 s (36 k-points, spin-polarised) to 20 s (100 k-points, light settings) on 4 vCPUs (Intel Xeon), summing to 50 s.", "r²SCAN+U+rVV10 single point, 26 runs (spin-polarised, light settings): from 5 s (12 atoms, 100 k-points) to 64 s (48 atoms, 30 k-points) on 16 vCPUs, summing to 9.2 min.", "r²SCAN+U+rVV10 search for the lowest filling of the orbitals, 2 runs (spin-polarised, light settings): 47 s (12 atoms, 8 k-points) and 57 s (24 atoms, 4 k-points) on 4 vCPUs (Intel Xeon).", "r²SCAN+U+rVV10 relaxation, 6 runs (spin-polarised): from 34 s (24 atoms, 160 k-points, 2 steps) to 80 s (12 atoms, 144 k-points, 9 steps) on 16 vCPUs, summing to 5.4 min.", "r²SCAN+U+rVV10 single point with band energies, 2 runs (24 atoms, 160 k-points, spin-polarised): 92 s (bands at 32 k-points) and 3.5 min (bands at 149 k-points) on 16 vCPUs (Intel Xeon).", "Together these used 5.4 vCPU-hours."]}}